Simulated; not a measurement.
{"formula": "SrNiGe", "space_group": "C2/m", "property": "electric field gradients and quadrupole couplings", "method": {"name": "r²SCAN", "program": "our DFT code", "known_error": "In our tests on 74 crystals, 83 quadrupole couplings of various elements lay typically 10% from the measured ones, and within 25% four times in five, though small ones can be far off."}, "notes": ["The gradients are for atoms at rest. Vzz is the tensor's principal value of largest size. A coupling is the size of eQVzz/h, for the isotope's tabulated quadrupole moment Q (Stone, IAEA, INDC(NDS)-0833, 2021).", "The gradient at Ni is less sure than the known error says. In our repeats of gradients over 0.3 × 10²¹ V/m² that passed our other checks, our DFT code's and VASP's sizes differed by over a quarter at 17 of 48 sites of Ni and 12 of 44 of Ir, against 4% of all others."], "caution": "Some of these results are doubtful; see the notes after them.", "structure": {"cell": {"a": 11.815, "b": 4.148, "c": 5.706, "beta": 104.07}, "sites": [["Sr", "4i", 0.1063, 0, 0.3071], ["Ni", "4i", 0.206, 0, 0.8781], ["Ge", "4i", 0.3773, 0, 0.1896]], "relaxed_in": "r²SCAN", "starting_structure": "a calculated one from the Alexandria database"}, "values": {"sites": {"Sr": {"Vzz_1e21_V_per_m2": -3.64, "asymmetry": 0.77, "isotope": "87Sr", "quadrupole_coupling_size_MHz": 26.8, "highest_NQR_line_MHz": 4.25}, "Ni": {"Vzz_1e21_V_per_m2": -3.09, "asymmetry": 0.25, "isotope": "61Ni", "quadrupole_coupling_size_MHz": 12.1, "highest_NQR_line_MHz": 6.11}, "Ge": {"Vzz_1e21_V_per_m2": -11.4, "asymmetry": 0.92, "Vzz_axis": "along b", "isotope": "73Ge", "quadrupole_coupling_size_MHz": 54.0, "highest_NQR_line_MHz": 8.34}}}, "ground_state": {"method": "r²SCAN", "program": "our DFT code", "energy_above_hull_meV_per_atom": 5, "magnetic_order": "none"}, "notes_on_the_results": {"notes": ["By Löwdin's projections, Ge's p orbital along the axis of Vzz holds 1.15 electrons, and the two across it 1.03 each on average. These counts move charge from anions to cations, so they compare only between sites with like neighbours, and to about 0.03 electron. In our tests an imbalance of under 0.2 electron followed the gradient poorly.", "At Sr and Ni, a coarser mesh of k-points may change the gradient by up to a quarter, or by 0.04 × 10²¹ V/m² where it is small.", "Where the asymmetry is near 1, Vzz's sign and axis say little.", "The remaining notes are on the crystal's structure and ground state.", "The crystal lies 5 meV per atom above another structure of this formula, one built by analogy with a form of SrPtGe, in space group P2_13."]}, "run_times": {"this_property": ["Our DFT code, r²SCAN single point with electric field gradients, 2 runs (6 atoms): 17 s (1,485 k-points) and 27 s (2,880 k-points) on 16 vCPUs (AMD EPYC).", "Our DFT code, r²SCAN single point (6 atoms, 720 k-points): 42 s on 4 vCPUs (AMD EPYC).", "Together these used 15 vCPU-minutes."]}}